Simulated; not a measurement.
{"formula": "LiZr3In4", "space_group": "P4/mmm", "property": "relaxed structure and formation energy", "method": {"name": "r²SCAN", "program": "dft", "known_error": "On alloys and other crystals with few anions or none in our tests, it missed measured formation enthalpies by 0.05 eV per atom and volumes by 1.5% on average. Its competing phases and elements may have used any of our builds. Put on one zero, their energies agreed within 0.13 meV per atom in nine of ten, but about one magnetic run in fifty ended in another state."}, "notes": ["A learned potential took the relaxation's first steps, and DFT finished it. No distortion of lower symmetry was looked for, except any that an order of spins or orbitals brings, so the crystal may be unstable against one.", "The hull is built from a list of measured and predicted phases of these elements, in the same method. Most of those were relaxed by a learned potential and then loosely by DFT, which in a few left the potential's cell as it was.", "In our tests the cohesive energies of 22 transition metals missed by 0.4 eV per atom on average, and a compound carries its elements' errors in proportion.", "The states at the Fermi level are averaged over about 0.1 eV.", "A label such as Zr1 counts that element's sites, in the structure's order.", "Our list of phases has no other structure of this formula, so none was compared."], "values": {"formation_energy_eV_per_atom": -0.415, "energy_above_hull_meV_per_atom": 4, "cohesive_energy_eV_per_atom": 3.95, "band_gap_eV": 0.0, "states_at_fermi_level_per_eV_per_atom": 0.49, "unenhanced_sommerfeld_coefficient_mJ_per_K2_per_mol_of_atoms": 1.15, "density_g_per_cm3": 7.33, "volume_Å3_per_atom": 20.95, "magnetic_order": "none", "dimensions_of_bonding": 3, "is_polar": false, "nearest_neighbours_Å": {"Li–In": 2.83, "Zr–In": 3.11}, "neighbours": {"Li": "8 In at 2.83 Å and 4 Li at 3.22 Å [distorted cuboctahedron]", "Zr1": "8 In at 3.13 Å and 4 Zr at 3.22 Å [cuboctahedron]", "Zr2": "8 In (4 at 3.11 and 4 at 3.13 Å) and 4 Zr at 3.22 Å [cuboctahedron]", "In1": "4 Li at 2.83 Å, 4 Zr at 3.11 Å and 4 In at 3.22 Å", "In2": "8 Zr at 3.13 Å and 4 In at 3.22 Å [cuboctahedron]"}, "shortest_distances_of_other_pairs_Å": {"Li–Zr": 3.8}, "lowest_mixture_of_other_formulas": [{"formula": "ZrIn", "space_group": "P4/mmm", "share_of_atoms": 0.705, "formation_energy_eV_per_atom": -0.434, "structure_is_from": "the Materials Project"}, {"formula": "Li5In4", "space_group": "P-3m1", "share_of_atoms": 0.204, "formation_energy_eV_per_atom": -0.375, "structure_is_from": "the Materials Project"}, {"formula": "LiZr2In5", "space_group": "Pbam", "share_of_atoms": 0.091, "formation_energy_eV_per_atom": -0.402, "structure_is_by_analogy": true}], "energy_above_that_mixture_meV_per_atom": 4}, "structure": {"cell": {"a": 3.217, "c": 16.198}, "sites": [["Li", "1a", 0, 0, 0], ["Zr", "1b", 0, 0, 0.5], ["Zr", "2g", 0, 0, 0.2347], ["In", "2h", 0.5, 0.5, 0.1041], ["In", "2h", 0.5, 0.5, 0.3675]], "relaxed_in": "r²SCAN", "before_relaxation": {"source": "a calculated one from the Alexandria database", "space_group": "P4/mmm", "cell": {"a": 3.225, "c": 16.347}, "sites": [["Li", "1a", 0, 0, 0], ["Zr", "1b", 0, 0, 0.5], ["Zr", "2g", 0, 0, 0.2361], ["In", "2h", 0.5, 0.5, 0.1059], ["In", "2h", 0.5, 0.5, 0.3682]]}}, "notes_on_the_results": {"notes": ["The formation energy is relative to bcc Li, ω-Zr (lower in r²SCAN than its usual form) and tetragonal In.", "The relaxed crystal is itself among the listed phases, one from Alexandria.", "No lower state came from starting with parallel or opposed spins."]}, "run_times": {"relaxation_and_ground_state": ["The learned potential PET-MAD, first guess at the structure, which DFT may not use (8 atoms): 12 s on 4 vCPUs (Intel Xeon).", "r²SCAN single point, 10 runs: from 11 s (8 atoms, 50 k-points, spin-polarised) to 26 s (16 atoms, 128 k-points, spin-polarised, light settings) on 4 vCPUs (Intel Xeon), summing to 2.5 min.", "r²SCAN single point (16 atoms, 128 k-points, spin-polarised, light settings): 10 s on 16 vCPUs (Intel Xeon).", "r²SCAN relaxation (8 atoms, 256 k-points, 5 steps): 15 s on 4 vCPUs (Intel Xeon).", "r²SCAN relaxation (8 atoms, 484 k-points, 5 steps): 15 s on 16 vCPUs (Intel Xeon).", "r²SCAN single point with band energies (8 atoms, 288 k-points, bands at 145 k-points): 9 s on 16 vCPUs (Intel Xeon).", "Together these used 21 vCPU-minutes."]}}